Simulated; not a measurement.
{"formula": "Mg2CdZn2Se5", "space_group": "Imm2", "property": "Seebeck coefficient against doping and temperature", "of": {"carriers": "holes"}, "method": {"name": "Boltzmann equation at a constant relaxation time, on HSE06's bands with spin–orbit coupling, as our own script fitted them to its levels and r²SCAN's", "program": "The DFT code and BoltzTraP2 26.3.1", "known_error": "In our only tests with gaps over 1 eV in r²SCAN, on three oxides and TiCoSb, whose gaps reach 2.2 eV, it fell short of all 14 measured coefficients, typically by a third. Our checks add no k-points between the lines that a note describes, so a value can occasionally be off by several times what they show, above all where many bands cross near an edge, as in a supercell."}, "notes": ["Each mass is that of one parabolic band with as many holes and the same conductivity or Seebeck coefficient.", "While one sign of carrier conducts, the coefficient depends on how the relaxation time changes with energy, and not on its length. The second set of values has scattering in proportion to the density of states, which in doped crystals missed measurements by more, nearly always falling short, and sometimes had the wrong sign.", "Doping only moves the Fermi level in the static crystal's bands, which is crude at 10²¹ per cm³. Phonon drag and polarons are left out, and whether the crystal can be so doped or so heated isn't calculated.", "The remaining notes are on the crystal's structure and ground state.", "The gap in r²SCAN+rVV10 is typically 20 to 30% too narrow, by our tests."], "caution": "Some of these results are doubtful; see the notes after them.", "structure": {"cell": {"a": 4.116, "b": 20.595, "c": 5.891}, "sites": [["Mg", "4d", 0, 0.2003, 0], ["Cd", "2a", 0, 0, 0.0048], ["Zn", "4d", 0, 0.4004, 0.0013], ["Se", "2b", 0, 0.5, 0.2265], ["Se", "4d", 0, 0.1029, 0.2705], ["Se", "4d", 0, 0.3035, 0.2442]], "relaxed_in": "r²SCAN+rVV10", "starting_structure": "a calculated one, made by putting other elements into a structure from the Materials Project or the Crystallography Open Database and relaxing it with the learned potential PET-OMat"}, "values": {"net_doping_per_cm3": [1e+18, 1e+19, 1e+20, 1e+21], "seebeck_coefficient_microvolt_per_K": {"300 K": [500, 303, 119, 33], "600 K": [579, 382, 191, 68], "900 K": [636, 439, 246, 104]}, "seebeck_coefficient_with_scattering_by_density_of_states_microvolt_per_K": {"300 K": [455, 262, 92, 4], "600 K": [535, 338, 146, 12], "900 K": [580, 382, 187, 32]}, "seebeck_coefficient_by_axis_microvolt_per_K": {"a": {"300 K": [497, 300, 113, 19], "600 K": [565, 367, 173, 47], "900 K": [614, 416, 222, 82]}, "b": {"300 K": [null, null, null, 59], "600 K": [749, 551, 350, 111], "900 K": [774, 575, 371, 152]}, "c": {"300 K": [511, 314, 133, 43], "600 K": [603, 406, 216, 81], "900 K": [664, 466, 273, 114]}}, "conductivity_over_relaxation_time_1e18_per_ohm_m_s": {"300 K": [0.045, 0.45, 4.0, 22], "600 K": [0.037, 0.37, 3.4, 22], "900 K": [0.031, 0.31, 2.9, 21]}, "conductivity_over_relaxation_time_by_axis_1e18_per_ohm_m_s": {"a": {"300 K": [0.11, 1.1, 9.3, 33], "600 K": [0.082, 0.82, 7.4, 33], "900 K": [0.063, 0.63, 5.8, 32]}, "b": {"300 K": [null, null, null, 11], "600 K": [0.0033, 0.034, 0.41, 10], "900 K": [0.0057, 0.058, 0.64, 9.9]}, "c": {"300 K": [0.027, 0.27, 2.5, 23], "600 K": [0.025, 0.25, 2.5, 22], "900 K": [0.024, 0.24, 2.3, 21]}}, "fermi_level_below_the_valence_band_top_eV": {"300 K": [-0.09, -0.02, 0.06, 0.28], "600 K": [-0.23, -0.11, 0.03, 0.27], "900 K": [-0.4, -0.22, -0.03, 0.25]}, "conductivity_mass_in_electron_masses": {"300 K": [0.62, 0.63, 0.7, 1.3], "600 K": [0.76, 0.77, 0.82, 1.3], "900 K": [0.91, 0.92, 0.96, 1.3]}, "seebeck_mass_in_electron_masses": {"300 K": [1.1, 1.0, 0.96, 1.1], "600 K": [0.97, 0.97, 0.95, 1.2], "900 K": [1.0, 1.0, 1.0, 1.3]}, "highest_power_factor_over_relaxation_time_1e10_W_per_m_K2_s": {"300 K": 6.2, "600 K": 13, "900 K": 23}, "doping_at_that_power_factor_per_cm3": {"300 K": 5e+19, "600 K": 1e+20, "900 K": 1e+21}, "seebeck_coefficient_at_that_power_factor_microvolt_per_K": {"300 K": 165, "600 K": 162, "900 K": 104}, "gap_of_these_bands_eV": 2.4}, "ground_state": {"method": "r²SCAN+rVV10", "program": "dft", "energy_above_hull_meV_per_atom": 21, "magnetic_order": "none"}, "notes_on_the_results": {"notes": ["The bands are r²SCAN's, corrected by a fit to HSE06's own levels at 36 k-points. Near the edges the fit misses a point that is left out of it by about 2 meV, on average.", "The bands have a gap of 2.40 eV, against a gap of 1.95 eV in r²SCAN with spin–orbit coupling.", "Within 0.3 eV of their top, the valence bands have maxima at Γ (one valley) and at Γ (one valley, 0.13 eV lower).", "The sums count the calculated bands' states within 1.2 eV of the band edges, with BoltzTraP2's limit on the Fermi function's argument (fd._FD_XMAX) set to 60. For the second set, our script finds the mean squared velocity at each energy in bins of 0.005 meV, on up to eight randomly shifted k-meshes.", "BoltzTraP2 interpolated the bands from 535 k-points that symmetry leaves distinct, and misses further points near the edges by about 1 meV. The crystal's lattice planes lie up to 10.3 Å apart, so each k-point near a band edge was put on a line of 16 across the zone, at right angles to those planes. As a check, the sums were repeated with lines of half as many, and with a Fourier series that is smoother from one line to the next, each time with other random shifts. That changes the given tables of Seebeck coefficients and conductivities by 1% or less, with a coefficient's size taken as at least 86 μV/K and at most 500. The values along an axis are null wherever it conducts under 2% as well as the best, since the fit's errors of a few meV can exceed the bands' own dispersion along it.", "The values without an axis are for grains of all orientations side by side. It can conduct under 5% as well along b as it does at best, so the coefficient there is of little use.", "The highest power factor is sought among the dopings of 10¹⁷ to 10²¹ per cm³ that give the coefficient the carriers' own sign, and leave the Fermi level within 0.5 eV of the gap. At 900 K it is still rising at one of those limits."]}, "run_times": {"this_property": ["r²SCAN single point, 2 runs (10 atoms): 15 s (160 k-points) and 21 s (40 k-points) on 4 vCPUs (AMD EPYC).", "r²SCAN single point with band energies, 2 runs (10 atoms, 40 k-points): 7 s (bands at 8 k-points) and 20 s (bands at 60 k-points) on 4 vCPUs (AMD EPYC 9R45).", "r²SCAN+SOC single point with band energies, 9 runs (10 atoms, 40 k-points): from 15 s (bands at 6 k-points) to 51 s (bands at 97 k-points) on 16 vCPUs, summing to 5.7 min.", "r²SCAN+SOC single point with band energies (10 atoms, 40 k-points, bands at 4 k-points): 35 s on 4 vCPUs (AMD EPYC).", "Gaussian-process model of a hybrid's correction to the bands, 3 runs: 1 to 2 s each on 4 vCPUs (AMD EPYC), summing to 4 s.", "HSE06+SOC single point with band energies, 2 runs (10 atoms, 15 k-points, light settings): 3.7 min (bands at 12 k-points) and 5.6 min (bands at 18 k-points) on 16 vCPUs (AMD EPYC).", "BoltzTraP2, band interpolation and Boltzmann transport, 3 runs (10 atoms, 14 bands): from 25 s to 42 s (both of those: 535 irreducible k-points) on 4 vCPUs (Intel Xeon), summing to 94 s.", "BoltzTraP2, band interpolation and search for valleys (10 atoms, 14 bands, 153 irreducible k-points): 8 s on 4 vCPUs (Intel Xeon).", "Together these used 4.2 vCPU-hours."]}}